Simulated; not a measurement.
{"material": "Zn(0001) on Nb-ended NbB₂(0001) (aluminium diboride structure)", "family": "metal films on borides", "design": {"metal": "Zn(0001)", "substrate": "NbB2(0001):Nb"}, "interface": "Zn(0001) on Nb-ended NbB₂(0001) (aluminium diboride structure)", "metal_structure": "hcp", "model": "A clean film on a clean face, at 0 K. It is strained to a common cell with at least six of its atoms to a layer, and never to a smaller one or a multiple of that, even where the two lattices match, so it usually meets the face at many different sites. The work of adhesion is the work to part them, or twice the metal's surface energy if that is less. The contact angle follows from it by the Young–Dupré equation.", "method": "r²SCAN+rVV10 with PAW at 450 eV, in the DFT code. The learned potential PET-MAD searched for the face's reconstruction and the film's placing, and DFT relaxed the lowest that it found, with the ceramic's lower half held and the film's outer layers rigid. There is no dipole correction. Each material's crystal and surface energy, and an insulator's band edges, were calculated once beforehand, and aren't among this design's timed runs.", "check_against_measurements": {"summary": "The work of adhesion was compared with published wetting, mostly read at second hand (Samsonov 1973, Passerone 2006 and 2007, and others). Nearly all is of liquid drops, whose works were divided by 0.78, the median ratio of the liquids' measured tensions to the calculated surface energies. On 18 pairs, changes were 1.21 J/m² off, against 1.36 for predicting none. All 18 were calculated to wet fully, though 13 were measured at over 90°, perhaps on oxidised faces. Each value is then twice the metal's surface energy, whatever the substrate. With one disputed pair, Cu on TiB₂, the method is no better than predicting no change. The height is unchecked. Those pairs are all on TiB₂, ZrB₂ and HfB₂, so the other borides are unchecked, as are films of Sb, Bi and compounds.", "properties": {"work of adhesion": {"bar": "missed, with an error in a change of 1.21 J/m² where at most 0.45 was allowed, and 55% of signs right where 80% were needed", "least_change_taken_as_resolved": "1.3 J/m²"}}}, "work_of_adhesion_J_per_m2": 1.15, "work_to_part_J_per_m2": 3.53, "work_to_part_before_sides_relax_J_per_m2": 4.08, "work_to_part_by_PET_MAD_J_per_m2": 3.07, "given_back_as_sides_relax_J_per_m2": {"film": 0.42, "ceramic": 0.14}, "contact_angle_degrees": 0, "metal_surface_energy_J_per_m2": 0.58, "ceramic_surface_energy_mean_of_both_faces_J_per_m2": 3.32, "first_layer_above_highest_ceramic_atom_angstrom": 2.05, "first_layer_to_nearest_ceramic_atom": {"Zn–B": {"least_angstrom": 3.81, "mean_angstrom": 3.91, "film_atoms": 13, "film_atoms_near_the_least": 12, "near_means_within_angstrom": 0.35}, "Zn–Nb": {"least_angstrom": 2.65, "mean_angstrom": 2.7, "film_atoms": 13, "film_atoms_near_the_least": 13, "near_means_within_angstrom": 0.35}}, "in_the_top_angstrom_of_a_cell_of_the_bare_face": "1 Nb", "area_angstrom2": 74.9, "film_principal_strains": [-0.0147, -0.0147], "angle_as_laid_between_film_shortest_in_plane_bond_and_face_shortest_repeat_degrees": 13.9, "k_mesh": [3, 3, 1], "structure_relaxed_by_PET_MAD": {"cell_angstrom": [[9.299, 0.0, 0.0], [-4.65, 8.053, 0.0], [0.0, 0.0, 28.86]], "elements": ["B", "B", "B", "B", "B", "B", "B", "B", "B", "B", "B", "B", "B", "B", "B", "B", "B", "B", "Nb", "Nb", "Nb", "Nb", "Nb", "Nb", "Nb", "Nb", "Nb", "B", "B", "B", "B", "B", "B", "B", "B", "B", "B", "B", "B", "B", "B", "B", "B", "B", "B", "Nb", "Nb", "Nb", "Nb", "Nb", "Nb", "Nb", "Nb", "Nb", "B", "B", "B", "B", "B", "B", "B", "B", "B", "B", "B", "B", "B", "B", "B", "B", "B", "B", "Nb", "Nb", "Nb", "Nb", "Nb", "Nb", "Nb", "Nb", "Nb", "Zn", "Zn", "Zn", "Zn", "Zn", "Zn", "Zn", "Zn", "Zn", "Zn", "Zn", "Zn", "Zn", "Zn", "Zn", "Zn", "Zn", "Zn", "Zn", "Zn", "Zn", "Zn", "Zn", "Zn", "Zn", "Zn", "Zn", "Zn", "Zn", "Zn", "Zn", "Zn", "Zn", "Zn", "Zn", "Zn", "Zn", "Zn", "Zn", "Zn", "Zn", "Zn", "Zn", "Zn", "Zn", "Zn", "Zn", "Zn", "Zn", "Zn", "Zn", "Zn"], "positions_angstrom": [[-0.0, 1.789, 5.5], [-1.55, 4.474, 5.5], [-3.1, 7.158, 5.5], [3.1, 1.789, 5.5], [1.55, 4.474, 5.5], [-0.0, 7.158, 5.5], [6.199, 1.789, 5.5], [4.649, 4.474, 5.5], [3.1, 7.158, 5.5], [1.55, 0.894, 5.5], [0.0, 3.579, 5.5], [-1.55, 6.263, 5.5], [4.65, 0.894, 5.5], [3.1, 3.579, 5.5], [1.55, 6.263, 5.5], [7.749, 0.894, 5.5], [6.2, 3.579, 5.5], [4.65, 6.263, 5.5], [4.65, 8.053, 7.157], [7.749, 2.684, 7.157], [6.199, 5.368, 7.157], [-1.55, 8.053, 7.157], [1.55, 2.684, 7.157], [-0.0, 5.368, 7.157], [1.55, 8.053, 7.157], [4.65, 2.684, 7.157], [3.1, 5.368, 7.157], [0.0, 1.79, 8.788], [-1.55, 4.474, 8.788], [-3.1, 7.158, 8.788], [3.1, 1.79, 8.788], [1.55, 4.474, 8.788], [-0.0, 7.158, 8.788], [6.199, 1.79, 8.788], [4.65, 4.474, 8.788], [3.1, 7.158, 8.788], [1.55, 0.895, 8.788], [0.0, 3.579, 8.788], [-1.55, 6.264, 8.788], [4.65, 0.895, 8.788], [3.1, 3.579, 8.788], [1.55, 6.264, 8.788], [7.749, 0.895, 8.788], [6.2, 3.579, 8.788], [4.65, 6.264, 8.788], [0.001, 0.001, 10.455], [-1.542, 2.674, 10.464], [-3.107, 5.381, 10.464], [3.087, 0.002, 10.464], [1.546, 2.674, 10.464], [0.001, 5.37, 10.45], [6.213, 0.004, 10.464], [4.65, 2.686, 10.453], [3.108, 5.382, 10.464], [0.002, 1.762, 12.196], [-1.554, 4.47, 12.104], [-3.125, 7.17, 12.197], [3.088, 1.78, 12.138], [1.555, 4.473, 12.104], [-0.002, 7.164, 12.103], [6.212, 1.784, 12.137], [4.647, 4.488, 12.138], [3.122, 7.174, 12.196], [1.529, 0.88, 12.198], [0.003, 3.562, 12.132], [-1.568, 6.272, 12.132], [4.648, 0.896, 12.111], [3.1, 3.581, 12.112], [1.565, 6.276, 12.132], [7.773, 0.884, 12.198], [6.2, 3.579, 12.11], [4.647, 6.29, 12.198], [-4.648, 8.054, 13.965], [-1.563, 2.723, 13.702], [-3.085, 5.325, 13.691], [-1.508, 8.045, 13.704], [1.582, 2.718, 13.692], [0.001, 5.37, 13.582], [1.506, 8.062, 13.691], [4.65, 2.684, 13.616], [3.074, 5.338, 13.704], [-2.492, 9.232, 16.002], [-0.041, 6.848, 15.836], [0.035, 9.254, 15.903], [0.062, 2.42, 15.943], [1.303, 4.665, 15.831], [2.525, 6.901, 15.942], [7.198, 1.281, 15.997], [3.349, 3.393, 15.899], [4.589, 5.59, 16.004], [4.645, 8.053, 16.762], [5.915, 3.45, 15.902], [-2.59, 6.791, 15.945], [-1.265, 4.595, 15.825], [-1.761, 7.188, 18.626], [-0.026, 5.352, 18.126], [0.726, 7.839, 18.17], [-3.557, 9.112, 18.739], [1.752, 3.447, 18.131], [2.435, 5.93, 18.594], [3.14, 8.465, 18.718], [3.563, 1.628, 18.445], [4.258, 4.107, 18.466], [4.991, 6.537, 18.726], [6.058, 2.267, 18.424], [6.739, 4.77, 18.124], [-0.752, 2.933, 18.618], [-2.171, 8.654, 20.99], [-0.382, 6.796, 20.99], [0.333, 9.274, 20.99], [0.69, 2.46, 20.99], [1.406, 4.938, 20.99], [2.121, 7.416, 20.99], [7.486, 1.84, 20.99], [3.194, 3.079, 20.99], [3.909, 5.557, 20.99], [4.625, 8.035, 20.99], [5.698, 3.699, 20.99], [-2.886, 6.176, 20.99], [-1.098, 4.318, 20.99], [-1.813, 7.209, 23.36], [-0.025, 5.351, 23.36], [0.69, 7.828, 23.36], [-3.601, 9.068, 23.36], [1.764, 3.492, 23.36], [2.479, 5.97, 23.36], [3.194, 8.448, 23.36], [3.552, 1.634, 23.36], [4.267, 4.112, 23.36], [4.982, 6.59, 23.36], [6.055, 2.253, 23.36], [6.771, 4.731, 23.36], [-0.74, 2.873, 23.36]]}, "structure_relaxed_by_DFT": {"cell_angstrom": [[9.299, 0.0, 0.0], [-4.65, 8.053, 0.0], [0.0, 0.0, 28.86]], "elements": ["B", "B", "B", "B", "B", "B", "B", "B", "B", "B", "B", "B", "B", "B", "B", "B", "B", "B", "Nb", "Nb", "Nb", "Nb", "Nb", "Nb", "Nb", "Nb", "Nb", "B", "B", "B", "B", "B", "B", "B", "B", "B", "B", "B", "B", "B", "B", "B", "B", "B", "B", "Nb", "Nb", "Nb", "Nb", "Nb", "Nb", "Nb", "Nb", "Nb", "B", "B", "B", "B", "B", "B", "B", "B", "B", "B", "B", "B", "B", "B", "B", "B", "B", "B", "Nb", "Nb", "Nb", "Nb", "Nb", "Nb", "Nb", "Nb", "Nb", "Zn", "Zn", "Zn", "Zn", "Zn", "Zn", "Zn", "Zn", "Zn", "Zn", "Zn", "Zn", "Zn", "Zn", "Zn", "Zn", "Zn", "Zn", "Zn", "Zn", "Zn", "Zn", "Zn", "Zn", "Zn", "Zn", "Zn", "Zn", "Zn", "Zn", "Zn", "Zn", "Zn", "Zn", "Zn", "Zn", "Zn", "Zn", "Zn", "Zn", "Zn", "Zn", "Zn", "Zn", "Zn", "Zn", "Zn", "Zn", "Zn", "Zn", "Zn", "Zn"], "positions_angstrom": [[-0.0, 1.789, 5.5], [-1.55, 4.474, 5.5], [-3.1, 7.158, 5.5], [3.1, 1.789, 5.5], [1.55, 4.474, 5.5], [-0.0, 7.158, 5.5], [6.199, 1.789, 5.5], [4.649, 4.474, 5.5], [3.1, 7.158, 5.5], [1.55, 0.894, 5.5], [0.0, 3.579, 5.5], [-1.55, 6.263, 5.5], [4.65, 0.894, 5.5], [3.1, 3.579, 5.5], [1.55, 6.263, 5.5], [7.749, 0.894, 5.5], [6.2, 3.579, 5.5], [4.65, 6.263, 5.5], [4.65, 8.053, 7.157], [7.749, 2.684, 7.157], [6.199, 5.368, 7.157], [-1.55, 8.053, 7.157], [1.55, 2.684, 7.157], [0.0, 5.368, 7.157], [1.55, 8.053, 7.157], [4.65, 2.684, 7.157], [3.1, 5.368, 7.157], [0.0, 1.79, 8.788], [-1.55, 4.474, 8.788], [-3.1, 7.158, 8.788], [3.1, 1.79, 8.788], [1.55, 4.474, 8.788], [0.0, 7.158, 8.788], [6.199, 1.79, 8.788], [4.65, 4.474, 8.788], [3.1, 7.158, 8.788], [1.55, 0.895, 8.788], [0.0, 3.579, 8.788], [-1.55, 6.264, 8.788], [4.65, 0.895, 8.788], [3.1, 3.579, 8.788], [1.55, 6.264, 8.788], [7.749, 0.895, 8.788], [6.2, 3.579, 8.788], [4.65, 6.264, 8.788], [-0.001, -0.001, 10.441], [-1.544, 2.677, 10.434], [-3.107, 5.373, 10.435], [3.09, -0.003, 10.434], [1.547, 2.676, 10.435], [-0.001, 5.368, 10.423], [6.206, 0.002, 10.435], [4.648, 2.684, 10.423], [3.101, 5.377, 10.434], [0.003, 1.767, 12.152], [-1.553, 4.471, 12.085], [-3.123, 7.164, 12.152], [3.089, 1.778, 12.106], [1.55, 4.473, 12.085], [-0.003, 7.159, 12.085], [6.212, 1.786, 12.106], [4.642, 4.486, 12.106], [3.114, 7.172, 12.153], [1.531, 0.88, 12.155], [0.004, 3.563, 12.104], [-1.568, 6.264, 12.104], [4.644, 0.894, 12.085], [3.1, 3.581, 12.085], [1.557, 6.275, 12.104], [7.768, 0.886, 12.156], [6.199, 3.575, 12.085], [4.644, 6.284, 12.156], [-4.652, 8.051, 13.919], [-1.55, 2.722, 13.665], [-3.101, 5.317, 13.657], [-1.52, 8.03, 13.665], [1.589, 2.709, 13.657], [-0.003, 5.367, 13.597], [1.504, 8.076, 13.658], [4.648, 2.683, 13.606], [3.06, 5.35, 13.665], [-2.424, 9.111, 15.972], [-0.137, 6.848, 15.877], [0.118, 9.251, 15.904], [0.192, 2.438, 15.902], [1.341, 4.732, 15.88], [2.425, 6.998, 15.907], [7.256, 1.4, 15.973], [3.297, 3.313, 15.902], [4.446, 5.584, 15.97], [4.642, 8.047, 16.614], [5.861, 3.531, 15.909], [-2.64, 6.657, 15.901], [-1.229, 4.513, 15.88], [-1.767, 7.235, 18.386], [-0.007, 5.364, 18.235], [0.724, 7.844, 18.243], [-3.551, 9.129, 18.551], [1.772, 3.492, 18.255], [2.488, 5.952, 18.404], [3.151, 8.462, 18.55], [3.579, 1.656, 18.362], [4.287, 4.117, 18.314], [5.025, 6.548, 18.552], [6.06, 2.27, 18.374], [6.784, 4.756, 18.267], [-0.747, 2.902, 18.385], [-2.16, 8.662, 20.772], [-0.372, 6.804, 20.772], [0.343, 9.282, 20.772], [0.701, 2.468, 20.772], [1.416, 4.946, 20.772], [2.131, 7.424, 20.772], [7.496, 1.848, 20.772], [3.204, 3.087, 20.772], [3.92, 5.565, 20.772], [4.635, 8.043, 20.772], [5.708, 3.707, 20.772], [-2.876, 6.185, 20.772], [-1.088, 4.326, 20.772], [-1.803, 7.217, 23.142], [-0.014, 5.359, 23.142], [0.701, 7.837, 23.142], [-3.591, 9.076, 23.142], [1.774, 3.5, 23.142], [2.489, 5.978, 23.142], [3.204, 8.456, 23.142], [3.562, 1.642, 23.142], [4.277, 4.12, 23.142], [4.993, 6.598, 23.142], [6.066, 2.261, 23.142], [6.781, 4.739, 23.142], [-0.73, 2.881, 23.142]]}, "work_of_adhesion_is_capped": "The calculated work to part is larger than the metal's own work of cohesion, so the work of adhesion is the latter. The work to part is the interface's, and a margin of under about 0.1 J/m² doesn't settle which would break first.", "notes_on_the_results": {"warnings": ["The ceramic's top, from which the height is taken, is at its highest Nb, and 0.30 Å above the bare face's. Of the atoms in its outer 1 Å, 1 of 9 Nb has risen by 0.30 Å. The rest have kept their heights within 0.1 Å."]}, "run_times": ["search of a film's placings with PET-MAD (133 atoms): 120 s on 16 vCPUs (AMD EPYC).", "r²SCAN+rVV10 relaxation of a slab, 5 runs (52 to 133 atoms): 30 to 681 s each on 16 vCPUs (AMD EPYC, Intel Xeon)."]}